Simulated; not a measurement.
{"formula": "ZrTi7N8", "space_group": "Fm-3m", "property": "electron–phonon coupling and superconductivity", "method": {"name": "Harmonic phonons and their coupling to the electrons by linear response in r²SCAN, without spin–orbit coupling, and then the isotropic Eliashberg equations, with an assumed μ* of 0.13, the conventional value (arXiv:cond-mat/9604124), which we take at the phonons' root mean square energy", "program": "dft", "known_error": "In our tests on 39 superconductors it gave 0.3 to 5.5 times the measured transition temperature, and typically 1.3 times, on 20 its λ was typically 1.5 times the value inferred from experiment, and a few metals that hardly superconduct, or don't, got transitions of up to 12 K."}, "notes": ["The mesh of phonons stands for a supercell 12 Å wide. The electrons' smearing of 0.4 eV, with which the phonons were calculated, can hide a weak charge-density wave.", "Our own script gets the gap at 0 K, which is Δ and not 2Δ, from the isotropic transition by Mitrović's fit, the coherence length from that gap, and the penetration depth from λ and the plasma energy, as means over directions for a crystal without defects."], "caution": "Some of these results are doubtful; see the notes after them.", "values": {"electron_phonon_coupling_lambda": 0.81, "lambda_by_the_element_that_moves": {"Zr": 0.07, "Ti": 0.54, "N": 0.2}, "three_lowest_branches_share_of_lambda_percent": 16, "most_strongly_coupled_share_of_the_zone_that_gives_half_of_lambda_percent": 42, "superconducting_temperature_K": 13, "superconducting_temperature_at_other_mu_star_K": {"0.10": 17, "0.16": 10}, "superconducting_temperature_anisotropic_K": 14, "superconducting_temperature_by_mcmillans_formula_K": 14, "superconducting_temperature_by_allen_and_dynes_formula_K": 15, "superconducting_gap_meV": 2.1, "gap_spread_percent": 35, "london_penetration_depth_nm": 37, "coherence_length_nm": 38, "sommerfeld_coefficient_with_phonon_enhancement_mJ_per_K2_per_mol_of_formula_units": 28, "states_of_both_spins_at_fermi_level_per_eV_per_atom": 0.41, "plasma_energy_eV": 7.2, "root_mean_square_fermi_speed_1e6_m_per_s": 0.69, "coupling_weighted_logarithmic_mean_phonon_energy_meV": 31, "coupling_weighted_root_mean_square_phonon_energy_meV": 39, "lambda_times_mean_square_phonon_energy_meV2": 1200, "phonon_energy_below_which_half_of_lambda_lies_meV": 28, "highest_phonon_energy_meV": 82}, "structure": {"cell": {"a": 8.569}, "sites": [["Zr", "4a", 0, 0, 0], ["Ti", "4b", 0.5, 0.5, 0.5], ["Ti", "24d", 0, 0.25, 0.25], ["N", "8c", 0.25, 0.25, 0.25], ["N", "24e", 0.2561, 0, 0]], "relaxed_in": "r²SCAN", "starting_structure": "an ordered model of a disordered alloy, made by putting other elements into a structure from the Materials Project or the Crystallography Open Database and relaxing it with the learned potential PET-OMat"}, "ground_state": {"method": "r²SCAN", "program": "dft", "energy_above_hull_meV_per_atom": 33, "magnetic_order": "none"}, "notes_on_the_results": {"notes": ["The anisotropic transition temperature is from equations that let the gap vary over the Fermi surface, and follow the density of states away from the Fermi level. At a quarter of that temperature, the middle 90% of the states at the Fermi level have gaps of 1.72 to 2.47 meV, a spread of 35% of their mean.", "With an eighth of the points on the mesh for the Fermi surface, λ comes out 2% lower, and the transition 0.6 K lower. The full mesh's density of states is within 3% of the converged one. The phonons' own mesh wasn't refined."]}, "run_times": {"this_property": ["r²SCAN single point, 2 runs (16 atoms): 6 s (4×4×4 k-mesh) and 8 s (8×8×8 k-mesh) on 4 vCPUs (AMD EPYC).", "r²SCAN relaxation (16 atoms, 6×6×6 k-mesh, 2 steps): 7 s on 4 vCPUs (AMD EPYC).", "r²SCAN DFPT electron–phonon coupling with its ground state, Boltzmann resistivity and Eliashberg equations (16 atoms, 6×6×6 k-mesh, 2×2×2 q-mesh, 14×14×14 fine k- and q-mesh): 57 min on 60 vCPUs (Intel Xeon).", "Together these used 57 vCPU-hours."]}}